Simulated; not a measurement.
{"formula": "ErMn6Ge6", "space_group": "P6/mmm", "property": "magnetic ground state among collinear orders", "method": {"name": "r²SCAN", "program": "our DFT code", "known_error": "On metals of V to Ni other than oxides and halides in our tests, it told rightly whether a magnet has a net moment or is an antiferromagnet in 82 of 96, made strong magnets' net moments 14% too large on average, and gave moments to 13 of 22 that have no magnetic order."}, "notes": ["The moments are spins alone, and a site's is that within a sphere whose radius is about 0.4 of its atom's shortest bond.", "A label such as Ge2 counts that element's sites, in the structure's order.", "Er is calculated as trivalent, with its 4f electrons held in the core, so their moment and levels are left out. Its PAW file is pslibrary's, regenerated with an added f projector that was set by agreement with VASP.", "r²SCAN can give a metal moments that are too large, or that the real one lacks, and can choose the wrong order."], "caution": "Some of these results are doubtful; see the notes after them.", "values": {"magnetic_order_without_4f_moments": "antiferromagnetic", "kind_of_order_is_decided_in_this_method": true, "net_moment_without_4f_moments_μB_per_formula_unit": 0.0, "site_moments_without_4f_moments_μB": {"Mn": [2.44, -2.44], "Ge2": [0.15, -0.15], "Ge3": [0.14, -0.14]}, "list_of_orders": [{"order": "the ground state's order (spins opposed in none of the Mn–Mn pairs at 2.57 Å, none at 4.06 Å and all at 4.10 Å)", "energy_meV_per_magnetic_atom": -18.3}, {"order": "parallel spins", "energy_meV_per_magnetic_atom": 0}, {"order": "spins opposed in none of the Mn–Mn pairs at 2.57 Å, all at 4.06 Å and none at 4.10 Å", "energy_meV_per_magnetic_atom": 23}, {"order": "spins opposed in none of the Mn–Mn pairs at 2.57 Å, all at 4.06 Å and all at 4.10 Å", "energy_meV_per_magnetic_atom": 29}]}, "structure": {"cell": {"a": 5.167, "c": 8.125}, "sites": [["Er", "1a", 0, 0, 0], ["Mn", "6i", 0.5, 0, 0.2511], ["Ge", "2c", "1/3", "2/3", 0], ["Ge", "2d", "1/3", "2/3", 0.5], ["Ge", "2e", 0, 0, 0.3436]], "relaxed_in": "r²SCAN", "starting_structure": "a calculated one from the Materials Project"}, "ground_state": {"method": "r²SCAN", "program": "our DFT code", "energy_above_hull_meV_per_atom": 17}, "notes_on_the_results": {"notes": ["By their coarse meshes of k-points, the list's energies can be several meV off.", "Spins are parallel out to 4.04 Å, and opposed in all of the Mn–Mn pairs at 4.08 Å and in none at 4.47 Å. The spins form (001) layers 4.1 Å apart, two up and two down.", "This is the lowest state found from 19 collinear starts. The list's distances and energies, per Mn, are from rougher runs with fewer k-points, on the structure relaxed from parallel spins. With the two compared states relaxed and with the full k-points, this state lies 19.6 meV per Mn below parallel spins. The list leaves out further states, from +79 up."]}}